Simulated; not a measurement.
{"formula": "AgCuTiTe3", "space_group": "C2/m", "property": "relaxed structure and formation energy", "method": {"name": "r²SCAN+rVV10", "program": "dft", "known_error": "On compounds with a large volume per atom in our tests, it missed measured formation enthalpies by 0.06 eV per atom and volumes by 1.7% on average. Its competing phases and elements may have used any of our builds. Put on one zero, their energies agreed within 0.13 meV per atom in nine of ten, but about one magnetic run in fifty ended in another state."}, "notes": ["A learned potential took the relaxation's first steps, and DFT finished it. No distortion of lower symmetry was looked for, except any that an order of spins or orbitals brings, so the crystal may be unstable against one.", "The values with spin–orbit coupling rest on a further run, with no atom moved. All the others leave it out.", "The hull is built from a list of measured and predicted phases of these elements, in the same method. Most of those were relaxed by a learned potential and then loosely by DFT, which in a few left the potential's cell as it was.", "In our tests the cohesive energies of 22 transition metals missed by 0.4 eV per atom on average, and a compound carries its elements' errors in proportion.", "A label such as Te1 counts that element's sites, in the structure's order.", "Our list of phases has no other structure of this formula, so none was compared.", "r²SCAN+rVV10 puts Cu's and Ag's filled d levels too high, so such a compound's gap is typically 0.6 to 1.1 eV too narrow, and can close."], "caution": "Some of these results are doubtful; see the notes after them.", "structure": {"cell": {"a": 20.489, "b": 4.057, "c": 7.108, "beta": 94.46}, "sites": [["Ag", "4i", 0.0394, 0, 0.172], ["Cu", "4i", 0.283, 0, 0.5709], ["Ti", "4i", 0.3513, 0, 0.9276], ["Te", "4i", 0.0981, 0, 0.8376], ["Te", "4i", 0.2461, 0, 0.2107], ["Te", "4i", 0.4094, 0, 0.606]], "relaxed_in": "r²SCAN+rVV10", "before_relaxation": {"source": "a calculated one, made by putting other elements into a structure from the Materials Project or the Crystallography Open Database and relaxing it with the learned potential PET-OMat", "space_group": "C2/m", "cell": {"a": 20.874, "b": 4.056, "c": 7.233, "beta": 95.1}, "sites": [["Ag", "4i", 0.0399, 0, 0.1716], ["Cu", "4i", 0.2834, 0, 0.5683], ["Ti", "4i", 0.351, 0, 0.92], ["Te", "4i", 0.0978, 0, 0.8429], ["Te", "4i", 0.2462, 0, 0.2084], ["Te", "4i", 0.4082, 0, 0.6051]]}}, "values": {"formation_energy_eV_per_atom": -0.433, "energy_above_hull_meV_per_atom": 37, "cohesive_energy_eV_per_atom": 3.72, "band_gap_eV": 0.14, "gap_is_direct": false, "least_direct_gap_eV": 0.28, "density_g_per_cm3": 6.79, "volume_Å3_per_atom": 24.55, "magnetic_order": "none", "formation_energy_with_spin_orbit_eV_per_atom": -0.426, "band_gap_with_spin_orbit_eV": 0.1, "least_direct_gap_with_spin_orbit_eV": 0.24, "dimensions_of_bonding": 3, "is_polar": false, "nearest_neighbours_Å": {"Cu–Te": 2.58, "Ti–Te": 2.66, "Ag–Te": 2.73}, "neighbours": {"Ag": "4 Te (2 at 2.73, 1 at 2.75 and 1 at 2.81 Å), 1 Ag at 2.82 Å and 2 Ti at 3.14 Å [AgTe₄ tetrahedron, angles 96 to 119°]", "Cu": "4 Te (1 at 2.58, 1 at 2.61 and 2 at 2.65 Å), 2 Cu at 2.60 Å and 1 Ti at 2.80 Å [CuTe₄ tetrahedron, angles 100 to 121°]", "Ti": "6 Te at 2.66 to 3.06 Å, 1 Cu at 2.80 Å and 2 Ag at 3.14 Å [TiTe₆ octahedron, uneven bonds, angles 74 to 110°]", "Te1": "2 Ag at 2.75 and 2.81 Å and 2 Ti at 2.78 Å", "Te2": "3 Cu (1 at 2.61 and 2 at 2.65 Å) and 3 Ti (2 at 2.96 and 1 at 3.06 Å)", "Te3": "1 Cu at 2.58 Å, 1 Ti at 2.66 Å and 2 Ag at 2.73 Å"}, "lowest_mixture_of_other_formulas": [{"formula": "Cu2TiTe3", "space_group": "C2/m", "share_of_atoms": 0.5, "formation_energy_eV_per_atom": -0.485, "structure_is_from": "the Materials Project"}, {"formula": "Ag2Te", "space_group": "P2_1/c", "share_of_atoms": 0.25, "formation_energy_eV_per_atom": -0.081, "structure_is_from": "the Materials Project"}, {"formula": "TiTe2", "space_group": "P-3m1", "share_of_atoms": 0.25, "formation_energy_eV_per_atom": -0.83, "structure_is_from": "the Materials Project"}], "energy_above_that_mixture_meV_per_atom": 37}, "notes_on_the_results": {"notes": ["With a gap as narrow as this crystal's, r²SCAN+rVV10 can put the wrong valley lowest, as it does in Ge.", "Through its 4 Te, Ag shares edges with 1 Ag and 2 Ti, and corners with 2 Ag (Ag–Te–Ag 96°), 2 Cu and 2 Ti. Through its 4 Te, Cu shares a face with 1 Ti, edges with 2 Cu, and corners with 2 Ag, 2 Cu (Cu–Te–Cu 100°) and 7 Ti. Through its 6 Te, Ti shares a face with 1 Cu, edges with 2 Ag and 4 Ti, and corners with 2 Ag and 7 Cu.", "The formation energy is relative to fcc Ag, fcc Cu, ω-Ti (lower in r²SCAN+rVV10 than its usual form) and trigonal Te.", "No lower state came from starting with parallel or opposed spins.", "The band gap is indirect, from a point near k = (0.63, 0.03, −0.13) to a point near k = (0.23, 0, 0.25). At their nearest, the two edges' k-points lie 0.30 Å⁻¹ apart. The least direct gap lies at a point near k = (0.71, 0.01, −0.09). Here k is in the reciprocal axes of the conventional cell.", "Spin–orbit coupling changes the gap by at most a third, and on average narrows the direct gaps by under a third of the least one, so the bands are taken not to be inverted by it."]}, "run_times": {"relaxation_and_ground_state": ["The learned potential PET-MAD, first guess at the structure, which DFT may not use (12 atoms): 12 s on 4 vCPUs (Intel Xeon).", "r²SCAN+rVV10 single point, 8 runs: from 4 s (12 atoms, 36 k-points, spin-polarised, light settings) to 39 s (24 atoms, 24 k-points, spin-polarised, light settings) on 16 vCPUs, summing to 2.0 min.", "r²SCAN+rVV10 single point, 9 runs: from 7 s (12 atoms, 48 k-points, light settings) to 55 s (24 atoms, 20 k-points, spin-polarised, light settings) on 4 vCPUs, summing to 3.4 min.", "r²SCAN+rVV10 relaxation (12 atoms, 60 k-points, 7 steps): 24 s on 4 vCPUs (Intel Xeon 6975P-C).", "r²SCAN+rVV10 single point with band energies, 3 runs (12 atoms, 100 k-points): from 8 s (bands at 10 k-points) to 14 s (bands at 66 k-points) on 16 vCPUs, summing to 34 s.", "r²SCAN+rVV10 single point with band energies (12 atoms, 100 k-points, bands at 55 k-points): 32 s on 4 vCPUs (Intel Xeon).", "r²SCAN+rVV10+SOC single point with band energies (12 atoms, 36 k-points, bands at 13 k-points): 3 s on one H100 GPU.", "r²SCAN+rVV10+SOC single point with band energies (12 atoms, 36 k-points, with a search for the band edges over many further k-points): 31 s on 16 vCPUs (Intel Xeon).", "Together these used 68 vCPU-minutes and 3 s of an H100."]}}